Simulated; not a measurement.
{"series": "A molecule breaks one of a surface atom's bonds (the etchant: H₂O; the proton's relay: none; the surface: α-cristobalite SiO₂(101) with 4.9 single silanols per nm²; the site: 1; the bond: to *O (a back bond); the atom's bonds to the solid: 1; the added atom: Si through O)", "what_changes": "the atom's end groups", "about": "These values are gathered from the members' own records, and the series may have further members that aren't given here. A pair of members is compared in the methods that have both. The methods disagree on it if two put it in opposite orders, each by more than any stated margin, and it's otherwise too close to tell if one is within that margin. Signs are counted likewise. A percentage is null where the mean size is within the margin. Agreement between methods doesn't show that they're right.", "quantities": [{"quantity": "the barrier from the lowest earlier minimum on the surface to the saddle, in eV", "methods_and_checks": ["Plane-wave PAW DFT on slabs in VASP 6.6.1, with no zero-point terms. A learned potential proposed the structures, r²SCAN+rVV10 converged them, and any other method is a single point on those. Where 17 saddles from the same search were set against experiments, mostly for small molecules on silicon and metals, r²SCAN+rVV10's energy from the gas was off by 0.38 eV on average (70% of their mean size), and too low in 16. Against seven measured activation energies of eliminations from silanes, halodisilanes and germanes in the gas, r²SCAN+rVV10 with zero-point terms was off by 0.18 eV on average (8%), and missed our mark on the changes between like reactions (0.28 eV off, or about 100% of their mean size). On those molecules ωB97M-V (7%) and CCSD(T) (5%) met our marks. The highest step of one atom's removal didn't predict the measured activation energies of eight whole etches of Si and SiO₂, and missed our mark. Three of those, all by halogens or their atoms, had a stage for which no path to a stable product was found, and the other five were off by 0.8 eV on average (about 80%). These checks, and any counts of repeated searches, are from calculations in our DFT code, another code. The quickest 26 of 28 steps that were searched afresh in both codes had the same sort of outcome, though in one a search found only a part of the path. Their r²SCAN+rVV10 barriers and other energies differed by a mean 0.018 eV (under 2%), and by at most 0.05 eV but for two reaction energies (0.13 and 0.28 eV), whose searches probably found different products. The other 2 weren't compared. RPBE has no dispersion term, so can put a state that dispersion binds, as it does a large adsorbed molecule, far too high. The methods' agreement is therefore also counted without it. A value “on a cluster” is a hybrid's on the slab, corrected to the named method on a cluster that is cut from it, and so isn't independent of that hybrid's."], "members": [{"member": "(CH₃)₃", "r²SCAN+rVV10": 1.7, "CCSD(T) on a cluster": 1.83, "HSE06-D3(BJ)": 1.76, "rev-vdW-DF2": 1.59, "RPBE": 1.6, "ωB97M-V on a cluster": 1.76}, {"member": "F(CH₃)₂", "r²SCAN+rVV10": 1.56, "CCSD(T) on a cluster": 1.72, "HSE06-D3(BJ)": 1.6, "rev-vdW-DF2": 1.45, "RPBE": 1.55, "ωB97M-V on a cluster": 1.63}, {"member": "F₂(CH₃)", "r²SCAN+rVV10": 1.55, "CCSD(T) on a cluster": 1.74, "HSE06-D3(BJ)": 1.6, "rev-vdW-DF2": 1.45, "RPBE": 1.54, "ωB97M-V on a cluster": 1.65}, {"member": "F₃", "note": "It counts from an adsorbed form off the path, in which the gas lies 5.8 Å from the nearest of the surface's reacting atoms, and 0.24 eV of it in r²SCAN+rVV10 is only the rise from there to the path's start.", "r²SCAN+rVV10": 1.36, "CCSD(T) on a cluster": 1.67, "HSE06-D3(BJ)": 1.49, "rev-vdW-DF2": 1.35, "RPBE": 1.7, "ωB97M-V on a cluster": 1.55}], "agreement": {"margin": 0.03, "all methods but CCSD(T) on a cluster and RPBE and ωB97M-V on a cluster": {"on_each_member's_sign": {"agree": 4, "disagree": 0}, "on_each_pair's_order": {"agree": 5, "disagree": 0, "too_close_to_tell": 1}}, "all methods": {"on_each_member's_sign": {"agree": 4, "disagree": 0}, "on_each_pair's_order": {"agree": 2, "disagree": 3, "too_close_to_tell": 1}}, "HSE06-D3(BJ) against r²SCAN+rVV10": {"on_each_member's_sign": {"agree": 4, "disagree": 0}, "on_each_pair's_order": {"agree": 5, "disagree": 0, "too_close_to_tell": 1}, "mean_difference": 0.07, "mean_absolute_difference_as_percent_of_the_mean_size": 4.5, "mean_absolute_difference_in_changes_between_members_as_percent_of_their_mean_size": 27.2}, "rev-vdW-DF2 against r²SCAN+rVV10": {"on_each_member's_sign": {"agree": 4, "disagree": 0}, "on_each_pair's_order": {"agree": 5, "disagree": 0, "too_close_to_tell": 1}, "mean_difference": -0.0825, "mean_absolute_difference_as_percent_of_the_mean_size": 5.3, "mean_absolute_difference_in_changes_between_members_as_percent_of_their_mean_size": 30.1}, "CCSD(T) on a cluster against r²SCAN+rVV10": {"on_each_member's_sign": {"agree": 4, "disagree": 0}, "on_each_pair's_order": {"agree": 5, "disagree": 0, "too_close_to_tell": 1}, "mean_difference": 0.197, "mean_absolute_difference_as_percent_of_the_mean_size": 12.8, "mean_absolute_difference_in_changes_between_members_as_percent_of_their_mean_size": 55.3}, "RPBE against r²SCAN+rVV10": {"on_each_member's_sign": {"agree": 4, "disagree": 0}, "on_each_pair's_order": {"agree": 2, "disagree": 3, "too_close_to_tell": 1}, "mean_difference": 0.055, "mean_absolute_difference_as_percent_of_the_mean_size": 7.5, "mean_absolute_difference_in_changes_between_members_as_percent_of_their_mean_size": 128.2}, "ωB97M-V on a cluster against r²SCAN+rVV10": {"on_each_member's_sign": {"agree": 4, "disagree": 0}, "on_each_pair's_order": {"agree": 5, "disagree": 0, "too_close_to_tell": 1}, "mean_difference": 0.105, "mean_absolute_difference_as_percent_of_the_mean_size": 6.8, "mean_absolute_difference_in_changes_between_members_as_percent_of_their_mean_size": 40.8}}}, {"quantity": "the largest rise on the whole way from the reactants to the products, any desorption included, in eV", "methods_and_checks": ["Plane-wave PAW DFT on slabs in VASP 6.6.1, with no zero-point terms. A learned potential proposed the structures, r²SCAN+rVV10 converged them, and any other method is a single point on those. Where 17 saddles from the same search were set against experiments, mostly for small molecules on silicon and metals, r²SCAN+rVV10's energy from the gas was off by 0.38 eV on average (70% of their mean size), and too low in 16. Against seven measured activation energies of eliminations from silanes, halodisilanes and germanes in the gas, r²SCAN+rVV10 with zero-point terms was off by 0.18 eV on average (8%), and missed our mark on the changes between like reactions (0.28 eV off, or about 100% of their mean size). On those molecules ωB97M-V (7%) and CCSD(T) (5%) met our marks. The highest step of one atom's removal didn't predict the measured activation energies of eight whole etches of Si and SiO₂, and missed our mark. Three of those, all by halogens or their atoms, had a stage for which no path to a stable product was found, and the other five were off by 0.8 eV on average (about 80%). These checks, and any counts of repeated searches, are from calculations in our DFT code, another code. The quickest 26 of 28 steps that were searched afresh in both codes had the same sort of outcome, though in one a search found only a part of the path. Their r²SCAN+rVV10 barriers and other energies differed by a mean 0.018 eV (under 2%), and by at most 0.05 eV but for two reaction energies (0.13 and 0.28 eV), whose searches probably found different products. The other 2 weren't compared. RPBE has no dispersion term, so can put a state that dispersion binds, as it does a large adsorbed molecule, far too high. The methods' agreement is therefore also counted without it. A value “on a cluster” is a hybrid's on the slab, corrected to the named method on a cluster that is cut from it, and so isn't independent of that hybrid's."], "members": [{"member": "(CH₃)₃", "r²SCAN+rVV10": 1.7, "CCSD(T) on a cluster": 1.83, "HSE06-D3(BJ)": 1.76, "rev-vdW-DF2": 1.59, "RPBE": 1.6, "ωB97M-V on a cluster": 1.76}, {"member": "F(CH₃)₂", "r²SCAN+rVV10": 1.56, "CCSD(T) on a cluster": 1.72, "HSE06-D3(BJ)": 1.6, "rev-vdW-DF2": 1.45, "RPBE": 1.55, "ωB97M-V on a cluster": 1.63}, {"member": "F₂(CH₃)", "r²SCAN+rVV10": 1.55, "CCSD(T) on a cluster": 1.74, "HSE06-D3(BJ)": 1.6, "rev-vdW-DF2": 1.45, "RPBE": 1.54, "ωB97M-V on a cluster": 1.65}, {"member": "F₃", "note": "It counts from an adsorbed form off the path, in which the gas lies 5.8 Å from the nearest of the surface's reacting atoms, and 0.24 eV of it in r²SCAN+rVV10 is only the rise from there to the path's start.", "r²SCAN+rVV10": 1.36, "CCSD(T) on a cluster": 1.67, "HSE06-D3(BJ)": 1.49, "rev-vdW-DF2": 1.35, "RPBE": 1.7, "ωB97M-V on a cluster": 1.55}], "agreement": {"margin": 0.03, "all methods but CCSD(T) on a cluster and RPBE and ωB97M-V on a cluster": {"on_each_member's_sign": {"agree": 4, "disagree": 0}, "on_each_pair's_order": {"agree": 5, "disagree": 0, "too_close_to_tell": 1}}, "all methods": {"on_each_member's_sign": {"agree": 4, "disagree": 0}, "on_each_pair's_order": {"agree": 2, "disagree": 3, "too_close_to_tell": 1}}, "HSE06-D3(BJ) against r²SCAN+rVV10": {"on_each_member's_sign": {"agree": 4, "disagree": 0}, "on_each_pair's_order": {"agree": 5, "disagree": 0, "too_close_to_tell": 1}, "mean_difference": 0.07, "mean_absolute_difference_as_percent_of_the_mean_size": 4.5, "mean_absolute_difference_in_changes_between_members_as_percent_of_their_mean_size": 27.2}, "rev-vdW-DF2 against r²SCAN+rVV10": {"on_each_member's_sign": {"agree": 4, "disagree": 0}, "on_each_pair's_order": {"agree": 5, "disagree": 0, "too_close_to_tell": 1}, "mean_difference": -0.0825, "mean_absolute_difference_as_percent_of_the_mean_size": 5.3, "mean_absolute_difference_in_changes_between_members_as_percent_of_their_mean_size": 30.1}, "CCSD(T) on a cluster against r²SCAN+rVV10": {"on_each_member's_sign": {"agree": 4, "disagree": 0}, "on_each_pair's_order": {"agree": 5, "disagree": 0, "too_close_to_tell": 1}, "mean_difference": 0.197, "mean_absolute_difference_as_percent_of_the_mean_size": 12.8, "mean_absolute_difference_in_changes_between_members_as_percent_of_their_mean_size": 55.3}, "RPBE against r²SCAN+rVV10": {"on_each_member's_sign": {"agree": 4, "disagree": 0}, "on_each_pair's_order": {"agree": 2, "disagree": 3, "too_close_to_tell": 1}, "mean_difference": 0.055, "mean_absolute_difference_as_percent_of_the_mean_size": 7.5, "mean_absolute_difference_in_changes_between_members_as_percent_of_their_mean_size": 128.2}, "ωB97M-V on a cluster against r²SCAN+rVV10": {"on_each_member's_sign": {"agree": 4, "disagree": 0}, "on_each_pair's_order": {"agree": 5, "disagree": 0, "too_close_to_tell": 1}, "mean_difference": 0.105, "mean_absolute_difference_as_percent_of_the_mean_size": 6.8, "mean_absolute_difference_in_changes_between_members_as_percent_of_their_mean_size": 40.8}}}, {"quantity": "the saddle's energy from the gas, in eV", "methods_and_checks": ["Plane-wave PAW DFT on slabs in VASP 6.6.1, with no zero-point terms. A learned potential proposed the structures, r²SCAN+rVV10 converged them, and any other method is a single point on those. Where 17 saddles from the same search were set against experiments, mostly for small molecules on silicon and metals, r²SCAN+rVV10's energy from the gas was off by 0.38 eV on average (70% of their mean size), and too low in 16. Against seven measured activation energies of eliminations from silanes, halodisilanes and germanes in the gas, r²SCAN+rVV10 with zero-point terms was off by 0.18 eV on average (8%), and missed our mark on the changes between like reactions (0.28 eV off, or about 100% of their mean size). On those molecules ωB97M-V (7%) and CCSD(T) (5%) met our marks. The highest step of one atom's removal didn't predict the measured activation energies of eight whole etches of Si and SiO₂, and missed our mark. Three of those, all by halogens or their atoms, had a stage for which no path to a stable product was found, and the other five were off by 0.8 eV on average (about 80%). These checks, and any counts of repeated searches, are from calculations in our DFT code, another code. The quickest 26 of 28 steps that were searched afresh in both codes had the same sort of outcome, though in one a search found only a part of the path. Their r²SCAN+rVV10 barriers and other energies differed by a mean 0.018 eV (under 2%), and by at most 0.05 eV but for two reaction energies (0.13 and 0.28 eV), whose searches probably found different products. The other 2 weren't compared. RPBE has no dispersion term, so can put a state that dispersion binds, as it does a large adsorbed molecule, far too high. The methods' agreement is therefore also counted without it. A value “on a cluster” is a hybrid's on the slab, corrected to the named method on a cluster that is cut from it, and so isn't independent of that hybrid's."], "members": [{"member": "(CH₃)₃", "r²SCAN+rVV10": 1.0, "CCSD(T) on a cluster": 1.22, "HSE06-D3(BJ)": 1.13, "rev-vdW-DF2": 0.98, "RPBE": 1.47, "ωB97M-V on a cluster": 1.13}, {"member": "F(CH₃)₂", "r²SCAN+rVV10": 0.85, "CCSD(T) on a cluster": 1.08, "HSE06-D3(BJ)": 0.96, "rev-vdW-DF2": 0.82, "RPBE": 1.35, "ωB97M-V on a cluster": 0.98}, {"member": "F₂(CH₃)", "r²SCAN+rVV10": 0.84, "CCSD(T) on a cluster": 1.1, "HSE06-D3(BJ)": 0.95, "rev-vdW-DF2": 0.81, "RPBE": 1.3, "ωB97M-V on a cluster": 1.0}, {"member": "F₃", "r²SCAN+rVV10": 0.61, "CCSD(T) on a cluster": 0.94, "HSE06-D3(BJ)": 0.76, "rev-vdW-DF2": 0.66, "RPBE": 1.31, "ωB97M-V on a cluster": 0.81}], "agreement": {"margin": 0.03, "all methods but CCSD(T) on a cluster and RPBE and ωB97M-V on a cluster": {"on_each_member's_sign": {"agree": 4, "disagree": 0}, "on_each_pair's_order": {"agree": 5, "disagree": 0, "too_close_to_tell": 1}}, "all methods": {"on_each_member's_sign": {"agree": 4, "disagree": 0}, "on_each_pair's_order": {"agree": 4, "disagree": 0, "too_close_to_tell": 2}}, "HSE06-D3(BJ) against r²SCAN+rVV10": {"on_each_member's_sign": {"agree": 4, "disagree": 0}, "on_each_pair's_order": {"agree": 5, "disagree": 0, "too_close_to_tell": 1}, "mean_difference": 0.125, "mean_absolute_difference_as_percent_of_the_mean_size": 15.2, "mean_absolute_difference_in_changes_between_members_as_percent_of_their_mean_size": 11.9}, "rev-vdW-DF2 against r²SCAN+rVV10": {"on_each_member's_sign": {"agree": 4, "disagree": 0}, "on_each_pair's_order": {"agree": 5, "disagree": 0, "too_close_to_tell": 1}, "mean_difference": -0.0075, "mean_absolute_difference_as_percent_of_the_mean_size": 3.9, "mean_absolute_difference_in_changes_between_members_as_percent_of_their_mean_size": 21.2}, "CCSD(T) on a cluster against r²SCAN+rVV10": {"on_each_member's_sign": {"agree": 4, "disagree": 0}, "on_each_pair's_order": {"agree": 5, "disagree": 0, "too_close_to_tell": 1}, "mean_difference": 0.26, "mean_absolute_difference_as_percent_of_the_mean_size": 31.5, "mean_absolute_difference_in_changes_between_members_as_percent_of_their_mean_size": 30.5}, "RPBE against r²SCAN+rVV10": {"on_each_member's_sign": {"agree": 4, "disagree": 0}, "on_each_pair's_order": {"agree": 4, "disagree": 0, "too_close_to_tell": 2}, "mean_difference": 0.533, "mean_absolute_difference_as_percent_of_the_mean_size": 64.5, "mean_absolute_difference_in_changes_between_members_as_percent_of_their_mean_size": 63.6}, "ωB97M-V on a cluster against r²SCAN+rVV10": {"on_each_member's_sign": {"agree": 4, "disagree": 0}, "on_each_pair's_order": {"agree": 5, "disagree": 0, "too_close_to_tell": 1}, "mean_difference": 0.155, "mean_absolute_difference_as_percent_of_the_mean_size": 18.8, "mean_absolute_difference_in_changes_between_members_as_percent_of_their_mean_size": 20.3}}}, {"quantity": "the adsorption energy, in eV", "methods_and_checks": ["Plane-wave PAW DFT on slabs in VASP 6.6.1, with no zero-point terms. A learned potential proposed the structures, r²SCAN+rVV10 converged them, and any other method is a single point on those. Where 17 saddles from the same search were set against experiments, mostly for small molecules on silicon and metals, r²SCAN+rVV10's energy from the gas was off by 0.38 eV on average (70% of their mean size), and too low in 16. Against seven measured activation energies of eliminations from silanes, halodisilanes and germanes in the gas, r²SCAN+rVV10 with zero-point terms was off by 0.18 eV on average (8%), and missed our mark on the changes between like reactions (0.28 eV off, or about 100% of their mean size). On those molecules ωB97M-V (7%) and CCSD(T) (5%) met our marks. The highest step of one atom's removal didn't predict the measured activation energies of eight whole etches of Si and SiO₂, and missed our mark. Three of those, all by halogens or their atoms, had a stage for which no path to a stable product was found, and the other five were off by 0.8 eV on average (about 80%). These checks, and any counts of repeated searches, are from calculations in our DFT code, another code. The quickest 26 of 28 steps that were searched afresh in both codes had the same sort of outcome, though in one a search found only a part of the path. Their r²SCAN+rVV10 barriers and other energies differed by a mean 0.018 eV (under 2%), and by at most 0.05 eV but for two reaction energies (0.13 and 0.28 eV), whose searches probably found different products. The other 2 weren't compared. RPBE has no dispersion term, so can put a state that dispersion binds, as it does a large adsorbed molecule, far too high. The methods' agreement is therefore also counted without it. A value “on a cluster” is a hybrid's on the slab, corrected to the named method on a cluster that is cut from it, and so isn't independent of that hybrid's."], "members": [{"member": "(CH₃)₃", "r²SCAN+rVV10": -0.7, "CCSD(T) on a cluster": -0.61, "HSE06-D3(BJ)": -0.63, "rev-vdW-DF2": -0.61, "RPBE": -0.13, "ωB97M-V on a cluster": -0.62}, {"member": "F(CH₃)₂", "r²SCAN+rVV10": -0.71, "CCSD(T) on a cluster": -0.64, "HSE06-D3(BJ)": -0.65, "rev-vdW-DF2": -0.63, "RPBE": -0.2, "ωB97M-V on a cluster": -0.65}, {"member": "F₂(CH₃)", "r²SCAN+rVV10": -0.71, "CCSD(T) on a cluster": -0.63, "HSE06-D3(BJ)": -0.65, "rev-vdW-DF2": -0.64, "RPBE": -0.24, "ωB97M-V on a cluster": -0.65}, {"member": "F₃", "r²SCAN+rVV10": -0.75, "CCSD(T) on a cluster": -0.73, "HSE06-D3(BJ)": -0.73, "rev-vdW-DF2": -0.69, "RPBE": -0.39, "ωB97M-V on a cluster": -0.73}], "agreement": {"margin": 0.03, "all methods but CCSD(T) on a cluster and RPBE and ωB97M-V on a cluster": {"on_each_member's_sign": {"agree": 4, "disagree": 0}, "on_each_pair's_order": {"agree": 3, "disagree": 0, "too_close_to_tell": 3}}, "all methods": {"on_each_member's_sign": {"agree": 4, "disagree": 0}, "on_each_pair's_order": {"agree": 3, "disagree": 0, "too_close_to_tell": 3}}, "HSE06-D3(BJ) against r²SCAN+rVV10": {"on_each_member's_sign": {"agree": 4, "disagree": 0}, "on_each_pair's_order": {"agree": 3, "disagree": 0, "too_close_to_tell": 3}, "mean_difference": 0.0525, "mean_absolute_difference_as_percent_of_the_mean_size": 7.3, "mean_absolute_difference_in_changes_between_members_as_percent_of_their_mean_size": null}, "rev-vdW-DF2 against r²SCAN+rVV10": {"on_each_member's_sign": {"agree": 4, "disagree": 0}, "on_each_pair's_order": {"agree": 3, "disagree": 0, "too_close_to_tell": 3}, "mean_difference": 0.075, "mean_absolute_difference_as_percent_of_the_mean_size": 10.5, "mean_absolute_difference_in_changes_between_members_as_percent_of_their_mean_size": null}, "CCSD(T) on a cluster against r²SCAN+rVV10": {"on_each_member's_sign": {"agree": 4, "disagree": 0}, "on_each_pair's_order": {"agree": 3, "disagree": 0, "too_close_to_tell": 3}, "mean_difference": 0.065, "mean_absolute_difference_as_percent_of_the_mean_size": 9.1, "mean_absolute_difference_in_changes_between_members_as_percent_of_their_mean_size": null}, "RPBE against r²SCAN+rVV10": {"on_each_member's_sign": {"agree": 4, "disagree": 0}, "on_each_pair's_order": {"agree": 3, "disagree": 0, "too_close_to_tell": 3}, "mean_difference": 0.477, "mean_absolute_difference_as_percent_of_the_mean_size": 66.6, "mean_absolute_difference_in_changes_between_members_as_percent_of_their_mean_size": null}, "ωB97M-V on a cluster against r²SCAN+rVV10": {"on_each_member's_sign": {"agree": 4, "disagree": 0}, "on_each_pair's_order": {"agree": 3, "disagree": 0, "too_close_to_tell": 3}, "mean_difference": 0.055, "mean_absolute_difference_as_percent_of_the_mean_size": 7.7, "mean_absolute_difference_in_changes_between_members_as_percent_of_their_mean_size": null}}}, {"quantity": "the reaction energy, in eV", "methods_and_checks": ["Plane-wave PAW DFT on slabs in VASP 6.6.1, with no zero-point terms. A learned potential proposed the structures, r²SCAN+rVV10 converged them, and any other method is a single point on those. Where 17 saddles from the same search were set against experiments, mostly for small molecules on silicon and metals, r²SCAN+rVV10's energy from the gas was off by 0.38 eV on average (70% of their mean size), and too low in 16. Against seven measured activation energies of eliminations from silanes, halodisilanes and germanes in the gas, r²SCAN+rVV10 with zero-point terms was off by 0.18 eV on average (8%), and missed our mark on the changes between like reactions (0.28 eV off, or about 100% of their mean size). On those molecules ωB97M-V (7%) and CCSD(T) (5%) met our marks. The highest step of one atom's removal didn't predict the measured activation energies of eight whole etches of Si and SiO₂, and missed our mark. Three of those, all by halogens or their atoms, had a stage for which no path to a stable product was found, and the other five were off by 0.8 eV on average (about 80%). These checks, and any counts of repeated searches, are from calculations in our DFT code, another code. The quickest 26 of 28 steps that were searched afresh in both codes had the same sort of outcome, though in one a search found only a part of the path. Their r²SCAN+rVV10 barriers and other energies differed by a mean 0.018 eV (under 2%), and by at most 0.05 eV but for two reaction energies (0.13 and 0.28 eV), whose searches probably found different products. The other 2 weren't compared. RPBE has no dispersion term, so can put a state that dispersion binds, as it does a large adsorbed molecule, far too high. The methods' agreement is therefore also counted without it. A value “on a cluster” is a hybrid's on the slab, corrected to the named method on a cluster that is cut from it, and so isn't independent of that hybrid's."], "members": [{"member": "(CH₃)₃", "r²SCAN+rVV10": 0.4, "CCSD(T) on a cluster": 0.54, "HSE06-D3(BJ)": 0.52, "rev-vdW-DF2": 0.41, "RPBE": 0.06, "ωB97M-V on a cluster": 0.52}, {"member": "F(CH₃)₂", "r²SCAN+rVV10": 0.43, "CCSD(T) on a cluster": 0.55, "HSE06-D3(BJ)": 0.53, "rev-vdW-DF2": 0.42, "RPBE": 0.15, "ωB97M-V on a cluster": 0.52}, {"member": "F₂(CH₃)", "r²SCAN+rVV10": 0.33, "CCSD(T) on a cluster": 0.44, "HSE06-D3(BJ)": 0.41, "rev-vdW-DF2": 0.3, "RPBE": 0.08, "ωB97M-V on a cluster": 0.41}, {"member": "F₃", "r²SCAN+rVV10": 0.36, "CCSD(T) on a cluster": 0.43, "HSE06-D3(BJ)": 0.4, "rev-vdW-DF2": 0.3, "RPBE": 0.1, "ωB97M-V on a cluster": 0.4}], "agreement": {"margin": 0.03, "all methods but CCSD(T) on a cluster and RPBE and ωB97M-V on a cluster": {"on_each_member's_sign": {"agree": 4, "disagree": 0}, "on_each_pair's_order": {"agree": 4, "disagree": 0, "too_close_to_tell": 2}}, "all methods": {"on_each_member's_sign": {"agree": 4, "disagree": 0}, "on_each_pair's_order": {"agree": 2, "disagree": 1, "too_close_to_tell": 3}}, "HSE06-D3(BJ) against r²SCAN+rVV10": {"on_each_member's_sign": {"agree": 4, "disagree": 0}, "on_each_pair's_order": {"agree": 4, "disagree": 0, "too_close_to_tell": 2}, "mean_difference": 0.085, "mean_absolute_difference_as_percent_of_the_mean_size": 22.4, "mean_absolute_difference_in_changes_between_members_as_percent_of_their_mean_size": 76.5}, "rev-vdW-DF2 against r²SCAN+rVV10": {"on_each_member's_sign": {"agree": 4, "disagree": 0}, "on_each_pair's_order": {"agree": 4, "disagree": 0, "too_close_to_tell": 2}, "mean_difference": -0.0225, "mean_absolute_difference_as_percent_of_the_mean_size": 7.2, "mean_absolute_difference_in_changes_between_members_as_percent_of_their_mean_size": 67.6}, "CCSD(T) on a cluster against r²SCAN+rVV10": {"on_each_member's_sign": {"agree": 4, "disagree": 0}, "on_each_pair's_order": {"agree": 4, "disagree": 0, "too_close_to_tell": 2}, "mean_difference": 0.11, "mean_absolute_difference_as_percent_of_the_mean_size": 28.9, "mean_absolute_difference_in_changes_between_members_as_percent_of_their_mean_size": 64.7}, "RPBE against r²SCAN+rVV10": {"on_each_member's_sign": {"agree": 4, "disagree": 0}, "on_each_pair's_order": {"agree": 2, "disagree": 1, "too_close_to_tell": 3}, "mean_difference": -0.283, "mean_absolute_difference_as_percent_of_the_mean_size": 74.3, "mean_absolute_difference_in_changes_between_members_as_percent_of_their_mean_size": 85.3}, "ωB97M-V on a cluster against r²SCAN+rVV10": {"on_each_member's_sign": {"agree": 4, "disagree": 0}, "on_each_pair's_order": {"agree": 4, "disagree": 0, "too_close_to_tell": 2}, "mean_difference": 0.0825, "mean_absolute_difference_as_percent_of_the_mean_size": 21.7, "mean_absolute_difference_in_changes_between_members_as_percent_of_their_mean_size": 73.5}}}]}